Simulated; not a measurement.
{"formula": "Na2CuPd2O6", "space_group": "C2/m", "property": "magnetic ground state among collinear orders", "method": {"name": "r²SCAN+U (U = 3 eV on Cu)", "program": "dft", "known_error": "It can choose the wrong order, or give one to a crystal that really has none, and on three antiferromagnets of divalent Cu in our tests, r²SCAN with a U made the strongest coupling 1.3 to 1.9 times the measured one. Its competing phases and elements may have used any of our builds. Put on one zero, their energies agreed within 0.13 meV per atom in nine of ten, but about one magnetic run in fifty ended in another state."}, "notes": ["The moments are spins alone, and a site's is that within a sphere whose radius is about 0.4 of its atom's shortest bond.", "A label such as O1 counts that element's sites, in the structure's order.", "In our tests on ten oxides and oxychlorides of divalent Cu, the gap in r²SCAN with a U missed measured ones by 0.4 eV on average, and was from 1.0 too narrow to 0.4 too wide.", "Where Cu is beyond divalent, the gap and the moments can be false: r²SCAN with a U gave both to LaCuO₃, whose films are paramagnetic metals (Wang et al., arXiv:2504.07369, 2025)."], "caution": "Some of these results are doubtful; see the notes after them.", "structure": {"cell": {"a": 5.161, "b": 9.302, "c": 5.626, "beta": 107.04}, "sites": [["Na", "4g", 0, 0.1597, 0], ["Cu", "2c", 0, 0, 0.5], ["Pd", "4h", 0, 0.3346, 0.5], ["O", "4i", 0.2652, 0, 0.3142], ["O", "8j", 0.234, 0.1798, 0.6986]], "relaxed_in": "r²SCAN+U (U = 3 eV on Cu)", "starting_structure": "a calculated one from the Alexandria database"}, "values": {"magnetic_order": "antiferromagnetic", "kind_of_order_is_decided_in_this_method": true, "net_moment_μB_per_formula_unit": 0.0, "site_moments_μB": {"Cu": [0.71, -0.71], "O1": [0.08, -0.08], "O2": [0.03, -0.03]}, "list_of_orders": [{"order": "the ground state's order (spins opposed in all of the Cu–Cu pairs at 5.16 Å, half at 5.32 Å and none at 5.63 Å)", "energy_meV_per_magnetic_atom": -0.7}, {"order": "spins opposed in all of the Cu–Cu pairs at 5.16 Å, half at 5.32 Å and all at 5.63 Å", "energy_meV_per_magnetic_atom": -0.6}, {"order": "spins opposed in none of the Cu–Cu pairs at 5.16 Å, all at 5.32 Å and all at 5.63 Å", "energy_meV_per_magnetic_atom": -0.2}, {"order": "spins opposed in none of the Cu–Cu pairs at 5.16 Å, none at 5.32 Å and all at 5.63 Å", "energy_meV_per_magnetic_atom": -0.1}, {"order": "parallel spins", "energy_meV_per_magnetic_atom": 0}]}, "ground_state": {"method": "r²SCAN+U", "program": "dft", "energy_above_hull_meV_per_atom": 0}, "notes_on_the_results": {"notes": ["By their coarse meshes of k-points, the list's energies can be several meV off.", "The lowest orders that were compared lie within 1 meV per magnetic atom of each other, so in this method the crystal would order only below about 10 K, if at all, unless other pairs of spins couple more strongly.", "Spins are opposed in all of the Cu–Cu pairs at 5.16 Å and in half at 5.32 Å. The spins form alternating (110) layers, 4.4 Å apart.", "This is the lowest state found from seven collinear starts. The list's distances and energies, per Cu, are from rougher runs with fewer k-points, on the structure relaxed from parallel spins. With the full k-points, and relaxed only where that promised a gain, this state lies 0.7 meV per Cu below parallel spins. Relaxing this order promised next to no gain, so its structure is the one to which the parallel start relaxed. The list leaves out further states, from −0.1 up.", "The electrons with a U may settle in several states, and this is the lowest that a search found in this cell."]}}